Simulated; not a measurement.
{"formula": "C16H14CoN4O2S2", "space_group": "P-1", "property": "band gap and magnetic moments under pressure", "method": {"name": "r²SCAN+rVV10, from cells of slightly less and more volume with the shape and atoms relaxed, at 0 K", "program": "dft", "known_error": "In our tests of r²SCAN on nine mostly stiff crystals without moments, the gap's dE/d ln V was on average 1.0 eV from the measured one and its dE/dP 7 meV per GPa, though a soft crystal's error per GPa can be many times that, and those tests say nothing of a magnet's slopes."}, "notes": ["Its molecules, chains or layers are only weakly bound to one another, so the modulus, and any slope per GPa, is rough.", "The remaining notes are on the crystal's structure and ground state.", "Without a U, the gap in r²SCAN+rVV10 of a compound with moments on an open d shell can be several times too narrow.", "r²SCAN+rVV10 can choose the wrong magnetic order, or give one to a crystal that really has none."], "caution": "Some of these results are doubtful; see the notes after them.", "values": {"gap_slope_with_pressure_meV_per_GPa": -46.1, "gap_slope_with_log_volume_eV": 0.53, "least_direct_gap_slope_with_log_volume_eV": 0.37, "log_moment_slope_with_log_volume": -0.03, "hydrostatic_bulk_modulus_GPa": 11.5}, "structure": {"cell": {"a": 5.568, "b": 8.272, "c": 10.01, "alpha": 79.19, "beta": 85.57, "gamma": 67.53}, "sites": [["Co", "1a", 0, 0, 0], ["C", "2i", 0.0102, 0.5113, 0.7586], ["C", "2i", 0.057, 0.3574, 0.8539], ["C", "2i", 0.1039, 0.1594, 0.4536], ["C", "2i", 0.1845, 0.4402, 0.3373], ["C", "2i", 0.2495, 0.2792, 0.4471], ["C", "2i", 0.2639, 0.7011, 0.2338], ["C", "2i", 0.3241, 0.5494, 0.3308], ["C", "2i", 0.5833, 0.9001, 0.8724], ["O", "2i", 0.4183, 0.2507, 0.5289], ["N", "2i", 0.0753, 0.7492, 0.1418], ["N", "2i", 0.243, 0.0644, 0.1008], ["H", "2i", 0.1065, 0.7675, 0.5447], ["H", "2i", 0.1257, 0.5904, 0.7613], ["H", "2i", 0.1482, 0.0954, 0.3636], ["H", "2i", 0.163, 0.0583, 0.5443], ["H", "2i", 0.207, 0.3172, 0.9294], ["H", "2i", 0.3675, 0.7889, 0.23], ["H", "2i", 0.4791, 0.518, 0.4014], ["S", "2i", 0.3439, 0.8476, 0.8386]], "relaxed_in": "r²SCAN+rVV10", "starting_structure": "a measured one from the Crystallography Open Database"}, "ground_state": {"method": "r²SCAN+rVV10", "program": "dft", "energy_above_hull_meV_per_atom": 253, "band_gap_eV": 1.3, "magnetic_order": "antiferromagnetic", "kind_of_order_is_decided_in_this_method": false}, "notes_on_the_results": {"notes": ["With 2% less and more volume (steps of 0.02 in ln V), and the shape and atoms relaxed, in the same magnetic order, the pressure changes by +0.25 and −0.21 GPa, which is a bulk modulus of 11.5 GPa. Each 1% of volume changes a by 0.05%, b by 0.27% and c by 0.61%, and the angles too.", "The r²SCAN+rVV10 gap changes by −12 meV when squeezed and by +9 meV when stretched, so dE/d ln V is 0.53 eV and dE/dP is −46.1 meV per GPa.", "The least direct gap changes by −9 meV when squeezed and by +6 meV when stretched, so its dE/d ln V is 0.37 eV and its dE/dP is −32.5 meV per GPa.", "The integral of the spin density's size, which is 0.08 μB per atom, changes by +0.06% when squeezed and by −0.06% when stretched, so d ln m/d ln V is −0.03.", "A slope of under 1 eV in the volume is within the method's error, so even its sign is unsure.", "The remaining notes are on the crystal's structure and ground state.", "The crystal's relaxation moved far from the starting structure.", "Its volume ends 9% smaller than in the measured structure from which it began. The calculation leaves out thermal and zero-point expansion.", "An atom of Co has a shortest bond of 2.02 Å, against 2.22 in the starting structure.", "With one of its ions in another spin state, the crystal lies about as low, and the real one may be in that state. With one of its ions in another spin state, the crystal lies lower than in the state to which the values belong."]}, "run_times": {"this_property": ["r²SCAN+rVV10 relaxation in a fixed cell, 11 runs (78 atoms, 60 k-points, spin-polarised): from 2.2 min (4 steps) to 4.9 min (10 steps) on 16 vCPUs (AMD EPYC), summing to 40 min.", "r²SCAN+rVV10 single point with band energies, 3 runs (78 atoms, 60 k-points, spin-polarised): from 96 s (bands at 29 k-points) to 3.1 min (bands at 37 k-points) on 16 vCPUs (AMD EPYC), summing to 6.3 min.", "Together these used 12 vCPU-hours."]}}